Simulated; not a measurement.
{"defect": "a vacancy of O", "passivant": "2 F", "place": "5.8 Å into the amorphous HfO₂ from interface 1, amorphous InGa₃Zn₂O₈ under amorphous HfO₂", "stack": "amorphous HfO₂ on amorphous InGa₃Zn₂O₈", "series": ["the passivants of one O vacancy (at O221, a vacancy of O) in a stack of amorphous HfO₂ on amorphous InGa₃Zn₂O₈, by the passivant", "2 F at the O vacancy of amorphous HfO₂ in a stack of amorphous HfO₂ on amorphous InGa₃Zn₂O₈, by its depth at interface 1, amorphous InGa₃Zn₂O₈ under amorphous HfO₂", "2 F, at the vacancy that O221 leaves in a stack of amorphous HfO₂ on amorphous InGa₃Zn₂O₈, and in stacks made from the same glass, by the channel's share of In among In and Ga"], "model": "The clean cell has 260 atoms and is 11.0 × 11.0 Å in the plane. It repeats 14 Å of amorphous InGa₃Zn₂O₈ and 12 Å of amorphous HfO₂, with no vacuum. The periodic stack has 14 Å of amorphous InGa₃Zn₂O₈ and 12 Å of amorphous HfO₂, with two abrupt interfaces and no hydrogen. Both glasses were melted and quenched together, with walls to keep their cations from mixing, on the learned potential NEP89, and then annealed on the learned potential PET-MAD, while a restraint kept the layers from polarising along the normal. This one was chosen from 8 that r²SCAN relaxed, by their energies, gaps, built-in fields and odd coordinations. It was quenched as InGaZnO₄, and Ga then replaced half of the In, evenly in depth and on the sites with fewer neighbours. r²SCAN aged it by keeping whichever of 601 local disturbances lowered it, and relaxed its atoms and its period at a fixed area. The glass rearranged on that replacement, with atoms moving by up to 2.3 Å, so a site may have other neighbours than in the InGaZnO₄ stack. It is one model of many possible local structures.", "method": "Plane-wave PAW DFT in our DFT code, with waves that fade out about a cutoff of 510 eV and end at 561, the one k-point (¼, ¼, ¼) and 0.01 eV of Gaussian smearing. The meta-GGA r²SCAN and the screened hybrid HSE06 each relaxed all the atoms, at a fixed lattice. The learned potential PET-MAD, which knows no charge, relaxed 36 starts of the bare defect and 60 with the passivant, and proposed their forms. Rough neutral single points, and then the relaxed states' orbitals, suggested which charges could be stable with the Fermi level between about 0.3 and 4.5 eV on HSE06's scale below. No charge past ±4 was tried, nor past ±2 in a cell that differs from the clean one only by an O atom or an added H. r²SCAN relaxed the likeliest forms, and any that were built by rule, with the charge +2, +1 or 0 when bare and +2, +1 or 0 with the passivant. In each charge that the bare defect or the passivated one held, it also relaxed any new form among the lowest two that another learned potential found from those forms and 32 or more distortions. For the bare and the passivated defect that search had two rounds, whose starts and forms are counted together, repeats included. The second had more and other distortions, and handed up to twice as many forms to r²SCAN. HSE06 relaxed the lowest of them, and further starts. Each charge's lowest state was then solved again with a free spin and a search for lower electronic states. A charge counts only if it stays at the defect, and its periodic images are removed by this study's own solution of Komsa and Pasquarello's model for layered dielectrics. The single points are only of the charges that HSE06 holds. So small a cell can't show a shallow level. A layer's band edges are calculated apart, in the same functional on a k-mesh, and lined up by the potential at its inner atoms. They are the bulk material's, and lack a thin layer's confinement, though a monolayer's are those of the lone sheet. A crystal's have r²SCAN's shift from spin–orbit coupling, which nothing else has, and a glass's lie in the tails of its bands. No energy has vibrations or temperature.", "known_errors": "Against 10 measured activation energies of H₂'s reaction with dangling bonds and of the H's loss, with zero-point terms, HSE06 was 0.35 eV off on average (16% of their size). That missed our marks, but beat predicting no change between like cases. The others' mean misses were: HISS 0.36 eV (17%), r²SCAN 0.39 eV (18%). At the Si and Ge of a channel, its barriers counted from H₂ in the gas were on average 0.33 eV too low (21%), and its energies to free an H atom 0.48 eV too high (18%). Some of the measured barriers count from H₂ dissolved in the oxide, which could move that first error by 0.1 eV (6%) either way. Those are all in Si, SiGe, SiC or SiO₂, and no other material's, passivant's or step's energy was checked. r²SCAN's anharmonic X–H stretches were on average 2.6% from 12 measured ones, some of them on free surfaces. That failed our check, as it did no better between like cases than predicting no change. Against 10 measured levels of dangling bonds at Si and SiC under SiO₂, HSE06 was 0.58 eV off on average (28% of the gap). That failed our check, as it did no better between like cases than predicting no change. On Si its +1/0 levels were on average 0.31 eV too low (28%), and its 0/−1 levels 0.13 eV too high (12%). On SiC those of a C adatom over a second-layer C, which may not be the measured centre, were 2.01 eV too high (62%). Against 46 measured levels of main-group defects in bulk crystals, placed in the middle of such stacks' channels, HSE06 gave a value for 43, and was 0.13 eV off on average (7% of the gap). That missed our marks, but beat predicting no change between like cases. Against 24 measured levels of transition metals placed likewise, HSE06 was 0.18 eV off on average (13% of the gap). That passed our check. Against 9 measured levels in insulators, which are less surely assigned, HSE06 gave a value for 7, and was 0.54 eV off on average (8% of the insulator's calculated gap), mostly too low. That missed our marks, but beat predicting no change between like cases. Against 36 measured valence offsets at insulators, HSE06 was 0.73 eV off on average (36% of their size), mostly too low. That missed our marks, but beat predicting no change between like cases. HSE06's isotropic hyperfine couplings were a median of 22% from 9 measured ones. That missed our marks, but beat predicting no change between like cases. A 4×4 k-mesh moved r²SCAN's formation energies of seven defects by up to 0.03 eV (about 1%) in a stack on Si that is 12 Å wide, and a Si vacancy's by 0.18 eV (about 5%) in one of 11 Å. The search for forms had one round unless the method says two, and it can miss a lower one, above all in a glass. After one round, a harder search put some charge over 0.1 eV lower in r²SCAN in 18 of 70 random defects, by 0.55 eV on average (19% of those formation energies) and up to 1.3. After two, a third round did so in 8 of 50 others, by 0.47 eV on average (23% of those formation energies) and up to 1.0. A state with fewer than two unpaired electrons had our DFT code's light search for lower electronic states, and its standard one lowered none of 180 such states. In 139 defects, VASP's r²SCAN levels on the same structures differed by 0.02 eV on average (0.8% of the first layer's HSE06 gap). In 73 cases drawn at random, a wider search from another seed found a passivated form over 0.1 eV lower in r²SCAN for 21, by up to 3.44 eV (74% of its binding energy). In 69 cases, VASP's r²SCAN binding energy on the same structures differed by 0.03 eV on average (0.5%).", "notes": ["The lone interstitial: In HSE06's charge −1 it brings the new bonds O64–Hf173, O89–Hf174, O136–Hf147, Hf142–F261, Hf159–O199, Hf175–F261 and Hf180–F261. Charge +1 is lower in part of the gap, with holes in a new bond between two of the stack's anions beside the F. At the valence edge only the ion is used, since such a glass can trap holes in that way by itself.", "In HSE06 the valence band of amorphous HfO₂ reaches into the gap of amorphous InGa₃Zn₂O₈, to 0.52 eV, so a level or a Fermi level under that lies in that band.", "Bare: No vacancy was annealed. An ionic glass can close up around an ionised one, so charge +2 may reach lower forms, which would raise its levels. In two bulk cells of amorphous IGZO, anneals gained 0.5 to 0.9 eV, though much of that may have been the glass's own ageing.", "Bare: None of the other charges that were tried gave HSE06 a deep level in that range. This cell can't show a shallow level.", "Bare: The defect may have further levels in its own layer's wider gap, since a charge whose orbital lies in the bands of amorphous InGa₃Zn₂O₈ can't be kept on it here.", "With the passivant: Other charges were tried only in r²SCAN, which gave none that HSE06 took up. This cell can't show a shallow level.", "With the passivant: The defect may have further levels in its own layer's wider gap, since a charge whose orbital lies in the bands of amorphous InGa₃Zn₂O₈ can't be kept on it here."], "conventions": "Edges, levels and orbitals count from each functional's own valence edge of amorphous InGa₃Zn₂O₈, where that layer comes nearest to the bare defect, though a lone interstitial inside that layer counts from the edge at its own place. A built-in field makes that edge vary with depth, which moves any energy that changes the charge. A binding energy is what it takes to remove the passivant, and a reaction energy is negative where passivation gives energy off. An energy at an edge or at mid-gap has the Fermi level there in amorphous InGa₃Zn₂O₈, and each defect in its lowest held charge. Atoms keep their numbers in the clean stack, added ones follow those, and z runs across the layers. Each near atom is at its periodic image nearest the defect, so a bond may cross the cell's edge. An IAO charge is an atom's charge in our DFT code's intrinsic atomic orbitals.", "band_edges_eV": {"HSE06": {"amorphous InGa₃Zn₂O₈": {"valence": 0.0, "conduction": 2.86}, "amorphous HfO₂": {"valence": 0.52, "conduction": 6.07}}, "HISS": {"amorphous InGa₃Zn₂O₈": {"valence": 0.0, "conduction": 3.81}, "amorphous HfO₂": {"valence": 0.57, "conduction": 6.93}}, "TASK": {"amorphous InGa₃Zn₂O₈": {"valence": 0.0, "conduction": 2.71}, "amorphous HfO₂": {"valence": 0.37, "conduction": 5.69}}, "r²SCAN": {"amorphous InGa₃Zn₂O₈": {"valence": 0.0, "conduction": 1.71}, "amorphous HfO₂": {"valence": 0.4, "conduction": 4.84}}}, "binding_energy_eV": {"against 2 free F atoms": {"at the valence edge": {"HSE06": 3.21, "HISS": 2.46, "r²SCAN": 5.59}, "at mid-gap": {"HSE06": 6.07, "HISS": 6.27, "r²SCAN": 7.3}, "at the conduction edge": {"HSE06": 8.93, "HISS": 10.08, "r²SCAN": 9.01}}, "against 2 separate atoms of interstitial F, as found at one place 4.0 Å into the amorphous HfO₂": {"at the valence edge, with that as the fluoride ion": {"HSE06": 1.64, "r²SCAN": 1.5}, "at mid-gap, with that as the fluoride ion": {"HSE06": 1.64, "r²SCAN": 1.5}, "at the conduction edge, with that as the fluoride ion": {"HSE06": 1.64, "r²SCAN": 1.5}, "at mid-gap, with that in its lowest charge, which in HSE06 is +1": {"r²SCAN": 1.5}}}, "reaction_energy_at_mid-gap_eV": {"exchanging atoms with F₂ molecules": {"HSE06": -4.52, "HISS": -4.98, "r²SCAN": -5.59}}, "effect on the gap of amorphous InGa₃Zn₂O₈": {"bare, it has the charge +2 across the gap, as a fixed charge or an ionised donor; with the passivant, it is neutral across the gap": ["HSE06", "HISS", "r²SCAN"]}, "lowest_held_charges_as_the_Fermi_level_rises_through_that_gap": {"bare": {"HSE06": ["+2"], "HISS": ["+2"], "TASK": ["+2"], "r²SCAN": ["+2"]}, "passivated": {"HSE06": ["0"], "HISS": ["0"], "r²SCAN": ["0"]}}, "charge_transition_levels_eV": {"bare": "No deep level was found.", "passivated": "No deep level was found."}, "agreement_of_the_functionals": {"spread_of_the_binding_energy_at_mid-gap": "1.23 eV, or 20% of HSE06's binding energy", "all_give_the_reaction_with_the_elements_one_sign": true, "all_give_one_effect_on_the_gap": true}, "bare_at_mid-gap_in_HSE06": [{"charge": "+2", "net_spin_moment_mu_B": 0, "atoms": [{"atom": "Hf164", "bonds_angstrom": {"O248": 2.027, "O88": 2.057, "O198": 2.094, "O117": 2.131, "O73": 2.153, "O201": 2.259}, "iao_charge": 1.59, "iao_charge_in_the_clean_stack": 1.61}, {"atom": "Hf167", "bonds_angstrom": {"O254": 2.025, "O92": 2.036, "O139": 2.062, "O201": 2.09, "O243": 2.108, "O246": 2.295}, "iao_charge": 1.54, "iao_charge_in_the_clean_stack": 1.52}, {"atom": "Hf176", "bonds_angstrom": {"O208": 2.061, "O254": 2.078, "O138": 2.081, "O131": 2.086, "O126": 2.095, "O216": 2.116}, "iao_charge": 1.55, "iao_charge_in_the_clean_stack": 1.56}], "distances_across_the_defect_angstrom": {"Hf164–Hf167": 3.88, "Hf167–Hf176": 3.9, "Hf164–Hf176": 4.88}, "new_bonds_angstrom": {"O73–Hf164": 2.15, "Hf178–O242": 2.41}, "largest_move_of_a_host_atom_angstrom": {"within 5 Å": 0.66, "beyond": 0.36}, "included_correction_for_periodic_images_eV": 0.18}], "passivated_in_HSE06": [{"charge": "0", "net_spin_moment_mu_B": 0, "atoms": [{"atom": "F261", "bonds_angstrom": {"Hf164": 2.064, "Hf167": 2.17}, "bond_angles_degrees": [144.3], "iao_charge": -0.48}, {"atom": "F262", "bonds_angstrom": {"Hf172": 2.137, "Hf167": 2.16, "Hf165": 2.708}, "bond_angles_degrees": [91.5, 106.1, 152.8], "iao_charge": -0.49}, {"atom": "Hf164", "bonds_angstrom": {"O248": 1.993, "F261": 2.064, "O198": 2.071, "O88": 2.09, "O117": 2.115, "O73": 2.186}, "iao_charge": 1.61, "iao_charge_in_the_clean_stack": 1.61}, {"atom": "Hf167", "bonds_angstrom": {"O139": 2.071, "O92": 2.13, "O201": 2.14, "O254": 2.153, "F262": 2.16, "F261": 2.17, "O246": 2.188, "O243": 2.246}, "iao_charge": 1.57, "iao_charge_in_the_clean_stack": 1.52}, {"atom": "Hf176", "bonds_angstrom": {"O208": 2.049, "O131": 2.059, "O138": 2.089, "O126": 2.098, "O254": 2.128, "O216": 2.159}, "iao_charge": 1.58, "iao_charge_in_the_clean_stack": 1.56}, {"atom": "O201", "bonds_angstrom": {"Hf174": 1.997, "Hf167": 2.14, "Hf173": 2.306}, "bond_angles_degrees": [90.0, 97.7, 151.0], "iao_charge": -0.8, "iao_charge_in_the_clean_stack": -0.8}, {"atom": "Hf172", "bonds_angstrom": {"O89": 1.994, "O232": 2.052, "O97": 2.098, "O187": 2.112, "F262": 2.137, "O243": 2.179}, "iao_charge": 1.58, "iao_charge_in_the_clean_stack": 1.55}, {"atom": "O242", "bonds_angstrom": {"Hf170": 1.972, "Hf147": 2.076, "Hf178": 2.084}, "bond_angles_degrees": [101.2, 113.4, 144.1], "iao_charge": -0.72, "iao_charge_in_the_clean_stack": -0.75}], "distances_across_the_defect_angstrom": {"Hf167–Hf176": 3.9, "Hf164–Hf167": 4.03, "Hf164–Hf176": 4.75}, "new_bonds_angstrom": {"O73–Hf164": 2.19, "Hf164–F261": 2.06, "Hf165–F262": 2.71, "Hf166–O254": 2.23, "Hf167–F261": 2.17, "Hf167–F262": 2.16, "Hf172–F262": 2.14, "Hf173–O201": 2.31, "Hf178–O242": 2.08}, "broken_bonds_angstrom": {"Hf164–O201": 3.59, "Hf172–O242": 3.42}, "largest_move_of_a_host_atom_angstrom": {"within 5 Å": 1.08, "beyond": 0.98}, "included_correction_for_periodic_images_eV": -0.01, "near_atoms_angstrom": {"F261": [0.96, 0.3, -0.45], "Hf167": [0.08, -1.68, -0.35], "O254": [0.05, -0.85, 1.63], "F262": [-1.83, -0.76, 0.1], "O131": [-1.24, 2.04, 0.68], "Hf176": [-0.5, 1.08, 2.34], "O201": [-0.24, -1.08, -2.38], "O92": [1.87, -2.31, 0.6], "Hf164": [2.02, 1.61, -1.64], "O198": [0.33, 2.81, -1.56], "Hf166": [2.21, -1.05, 2.18], "O126": [1.51, 0.76, 2.85], "O187": [-2.98, 0.86, -1.17], "O243": [-1.66, -2.81, -1.21], "O246": [-0.46, -3.35, 0.95], "O139": [0.81, -3.26, -1.48], "Hf172": [-3.11, -1.21, -1.55], "Hf165": [-3.38, 1.33, 0.83], "O88": [3.44, 0.08, -1.5], "O202": [3.61, 0.18, 1.19], "O138": [-2.56, 1.21, 2.7], "O216": [-0.96, -0.36, 3.89], "O117": [2.01, 0.57, -3.49], "O248": [3.14, 2.6, -0.33], "Hf174": [0.44, -0.43, -4.14], "O208": [0.12, 2.91, 3.02], "O226": [-2.64, -2.56, 2.03], "Hf173": [-0.59, -3.28, -2.98], "O223": [-4.41, -0.43, 1.15], "O89": [-2.65, -1.88, -3.37], "O232": [-4.09, -2.63, -0.45], "O73": [2.73, 3.32, -2.81], "Hf178": [3.96, -0.45, -3.42], "O97": [-5.0, -0.38, -1.91], "Hf170": [4.49, -3.51, -2.99], "Hf147": [-3.9, -2.4, -4.84], "O242": [5.38, -1.93, -3.76]}}], "higher_forms_with_the_passivant": {"charge 0": {"HSE06": [{"eV_higher": 0.18, "net_spin_moment_mu_B": 0, "new_bonds_angstrom": {"O64–Hf173": 2.22, "O73–Hf164": 2.33, "Hf164–F261": 2.07, "Hf166–O254": 2.25, "Hf167–F261": 2.43, "Hf167–F262": 2.15, "Hf172–F262": 2.15, "Hf176–F261": 2.7, "Hf178–O242": 2.1}, "broken_bonds_angstrom": {"O64–Hf180": 2.86, "O89–Hf173": 3.11, "O140–Hf179": 2.85, "Hf166–O194": 3.11, "Hf172–O242": 3.42}}], "r²SCAN": [{"eV_higher": 0.16, "net_spin_moment_mu_B": 0, "new_bonds_angstrom": {"O64–Hf173": 2.24, "O73–Hf164": 2.32, "Hf164–F261": 2.08, "Hf165–F262": 2.73, "Hf166–O254": 2.25, "Hf167–F261": 2.45, "Hf167–F262": 2.16, "Hf172–F262": 2.16, "Hf176–F261": 2.64, "Hf178–O242": 2.1}, "broken_bonds_angstrom": {"O67–Hf145": 3.1, "O89–Hf173": 3.08, "Hf166–O194": 3.08, "Hf172–O242": 3.42}}, {"eV_higher": 0.38, "net_spin_moment_mu_B": 0, "new_bonds_angstrom": {"O73–Hf164": 2.27, "O120–Hf177": 2.36, "O131–Hf175": 2.24, "Hf158–O241": 2.44, "Hf164–F261": 2.1, "Hf165–F262": 2.16, "Hf166–O254": 2.19, "Hf167–F261": 2.53, "Hf167–F262": 2.69, "Hf171–O255": 2.51, "Hf176–F261": 2.45, "Hf176–F262": 2.12, "Hf178–O242": 2.5}, "broken_bonds_angstrom": {"O120–Hf153": 2.89, "O131–Hf165": 3.31, "Hf166–O194": 3.07}}, {"eV_higher": 0.45, "net_spin_moment_mu_B": 0, "new_bonds_angstrom": {"O73–Hf164": 2.19, "O131–Hf175": 2.19, "Hf164–F261": 2.07, "Hf165–F262": 2.13, "Hf166–O254": 2.24, "Hf167–F261": 2.17, "Hf169–O208": 2.44, "Hf173–O201": 2.32, "Hf176–F262": 2.09, "Hf178–O242": 2.38}, "broken_bonds_angstrom": {"O131–Hf165": 3.43, "Hf164–O201": 3.41}}, {"eV_higher": 0.48, "net_spin_moment_mu_B": 0, "new_bonds_angstrom": {"O73–Hf164": 2.19, "Hf164–F261": 2.11, "Hf164–F262": 2.13, "Hf167–F261": 2.14, "Hf173–O201": 2.15, "Hf174–F262": 2.13, "Hf178–O242": 2.42}, "broken_bonds_angstrom": {"Hf164–O201": 3.43}}, {"eV_higher": 1.51, "net_spin_moment_mu_B": 0, "new_bonds_angstrom": {"Hf164–F261": 2.1, "Hf164–F262": 2.09, "Hf166–F261": 2.35, "Hf167–F261": 2.09, "Hf176–F262": 2.24}}]}}, "charges_tried_and_not_held_with_the_passivant": {"r²SCAN": {"+2": "a hole lay in the stack's own filled states, wholly or in part", "+1": "a hole lay in the stack's own filled states, wholly or in part"}}, "run_times": ["r²SCAN relaxation in our DFT code, 41 runs (259 to 261 atoms): 160 to 1,192 s each on 16 vCPUs (AMD EPYC, Intel Xeon, Intel Xeon 6975P-C).", "search of the defect's forms with the learned potential PET-MAD, 6 runs (259 to 261 atoms): 201 to 950 s each on 16 vCPUs (AMD EPYC, Intel Xeon).", "r²SCAN single point with a search for lower states in our DFT code, 7 runs (259 to 261 atoms): 153 to 280 s each on 32 vCPUs (AMD EPYC).", "r²SCAN rough single points on the proposed forms in our DFT code, 11 runs (259 to 261 atoms): 112 to 325 s each on 16 vCPUs (AMD EPYC, Intel Xeon).", "relaxations with a learned potential, and not DFT, 10 runs (259 to 261 atoms): 8 to 16 s each on one shared H100.", "HSE06 relaxation in our DFT code, 6 runs (260 to 261 atoms): 300 to 962 s each on 32 vCPUs (AMD EPYC, AMD EPYC 9755).", "HSE06 single point with a search for lower states in our DFT code, 2 runs (260 to 261 atoms): 1,134 to 1,776 s each on 32 vCPUs (AMD EPYC, Intel Xeon).", "HSE06 relaxation in our DFT code, 3 runs (259 to 261 atoms): 24 to 61 s each on one H200.", "HSE06 relaxation in our DFT code (259 atoms): 54 s on one H100.", "HSE06 single point with a search for lower states in our DFT code, 2 runs (259 to 261 atoms): 66 to 70 s each on one H100.", "HISS single point with a search for lower states in our DFT code (259 atoms): 80 s on one H200.", "HISS single point with a search for lower states in our DFT code, 2 runs (260 to 261 atoms): 1,766 to 1,857 s each on 32 vCPUs (Intel Xeon).", "TASK single point with a search for lower states in our DFT code, 2 runs (259 to 260 atoms): 219 to 305 s each on 32 vCPUs (AMD EPYC).", "HSE06 single point with a search for lower states in our DFT code, 2 runs (261 atoms): 59 to 60 s each on one H200."]}